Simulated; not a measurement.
{"formula": "Sr3Ga3Al", "space_group": "C2/m", "property": "relaxed structure and formation energy", "method": {"name": "r²SCAN", "program": "dft", "known_error": "On alloys and other crystals with few anions or none in our tests, it missed measured formation enthalpies by 0.05 eV per atom and volumes by 1.5% on average. Its competing phases and elements may have used any of our builds. Put on one zero, their energies agreed within 0.13 meV per atom in nine of ten, but about one magnetic run in fifty ended in another state."}, "notes": ["A learned potential took the relaxation's first steps, and DFT finished it. No distortion of lower symmetry was looked for, except any that an order of spins or orbitals brings, so the crystal may be unstable against one.", "The hull is built from a list of measured and predicted phases of these elements, in the same method. Most of those were relaxed by a learned potential and then loosely by DFT, which in a few left the potential's cell as it was.", "The states at the Fermi level are averaged over about 0.1 eV.", "A label such as Sr1 counts that element's sites, in the structure's order.", "The formation energy is relative to fcc Sr (ferromagnetic in r²SCAN, unlike the real metal; the moments lower that metal by about 8 meV per Sr atom), α-Ga and fcc Al.", "Our list of phases has no other structure of this formula, so none was compared."], "values": {"formation_energy_eV_per_atom": -0.46, "energy_above_hull_meV_per_atom": 27, "cohesive_energy_eV_per_atom": 2.96, "band_gap_eV": 0.0, "states_at_fermi_level_per_eV_per_atom": 0.49, "unenhanced_sommerfeld_coefficient_mJ_per_K2_per_mol_of_atoms": 1.16, "density_g_per_cm3": 4.23, "volume_Å3_per_atom": 27.96, "magnetic_order": "none", "dimensions_of_bonding": 3, "is_polar": false, "nearest_neighbours_Å": {"Ga–Ga": 2.57, "Ga–Al": 2.69, "Sr–Ga": 3.25}, "neighbours": {"Sr1": "7 Ga at 3.25 to 3.56 Å, 4 Al (2 at 3.30 and 2 at 3.43 Å) and 4 Sr (1 at 3.93, 1 at 3.99 and 2 at 4.02 Å)", "Sr2": "7 Ga at 3.31 to 3.41 Å and 6 Sr at 3.89 to 4.09 Å", "Sr3": "6 Ga (2 at 3.28, 3 at 3.38 and 1 at 3.44 Å), 2 Al at 3.55 Å and 6 Sr at 3.89 to 4.09 Å", "Ga1": "3 Al (2 at 2.77 and 1 at 2.78 Å), 1 Ga at 2.87 Å and 6 Sr at 3.25 to 3.56 Å", "Ga2": "2 Ga at 2.57 and 2.61 Å (118° apart) and 7 Sr at 3.31 to 3.41 Å", "Ga3": "1 Ga at 2.61 Å, 1 Al at 2.69 Å (Ga–Ga–Al 122°) and 7 Sr at 3.28 to 3.44 Å", "Al": "4 Ga (1 at 2.69, 2 at 2.77 and 1 at 2.78 Å) and 6 Sr (2 at 3.30, 2 at 3.43 and 2 at 3.55 Å)"}, "shortest_distances_of_other_pairs_Å": {"Al–Al": 3.88}, "lowest_mixture_of_other_formulas": [{"formula": "Sr8Ga7", "space_group": "P2_13", "share_of_atoms": 0.397, "formation_energy_eV_per_atom": -0.481, "structure_is_from": "the Materials Project"}, {"formula": "Sr3Ga2Al3", "space_group": "P6_3/mmc", "share_of_atoms": 0.381, "formation_energy_eV_per_atom": -0.426, "structure_is_by_analogy": true}, {"formula": "SrGa2", "space_group": "P6/mmm", "share_of_atoms": 0.222, "formation_energy_eV_per_atom": -0.602, "structure_is_from": "the Materials Project"}], "energy_above_that_mixture_meV_per_atom": 27}, "structure": {"cell": {"a": 11.397, "b": 4.762, "c": 15.466, "beta": 111.15}, "sites": [["Sr", "4i", 0.0333, 0, 0.3838], ["Sr", "4i", 0.1058, 0, 0.9215], ["Sr", "4i", 0.2501, 0, 0.2306], ["Ga", "4i", 0.3651, 0, 0.4647], ["Ga", "4i", 0.405, 0, 0.9234], ["Ga", "4i", 0.4471, 0, 0.7683], ["Al", "4i", 0.2598, 0, 0.6016]], "relaxed_in": "r²SCAN", "before_relaxation": {"source": "a calculated one from the Alexandria database", "space_group": "C2/m", "cell": {"a": 11.609, "b": 4.735, "c": 15.519, "beta": 111.06}, "sites": [["Sr", "4i", 0.0307, 0, 0.383], ["Sr", "4i", 0.1064, 0, 0.9218], ["Sr", "4i", 0.2484, 0, 0.2293], ["Ga", "4i", 0.3639, 0, 0.4632], ["Ga", "4i", 0.4018, 0, 0.9239], ["Ga", "4i", 0.4504, 0, 0.7672], ["Al", "4i", 0.2597, 0, 0.601]]}}, "notes_on_the_results": {"notes": ["The relaxed crystal is itself among the listed phases, one from Alexandria.", "No lower state came from starting with parallel or opposed spins."]}, "run_times": {"relaxation_and_ground_state": ["The learned potential PET-MAD, first guess at the structure, which DFT may not use (14 atoms): 15 s on 4 vCPUs (AMD EPYC).", "r²SCAN single point (14 atoms, 30 k-points, spin-polarised): 35 s on 4 vCPUs (AMD EPYC).", "r²SCAN single point, 10 runs: from 6 s (14 atoms, 108 k-points, light settings) to 55 s (28 atoms, 60 k-points, spin-polarised, light settings) on 16 vCPUs (AMD EPYC), summing to 3.5 min.", "r²SCAN relaxation (14 atoms, 120 k-points, 6 steps): 15 s on 16 vCPUs (AMD EPYC).", "r²SCAN single point with band energies (14 atoms, 144 k-points, bands at 178 k-points): 17 s on 16 vCPUs (AMD EPYC).", "Together these used 67 vCPU-minutes."]}}